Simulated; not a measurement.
{"formula": "Na2Li3FeO4", "space_group": "Pnnm", "property": "infrared spectrum", "method": {"name": "r²SCAN+U (U = 2.5 eV on Fe), from the harmonic vibrations at Γ and the Born charges, with those charges from Berry phases, and with the electronic permittivity in HSE06", "program": "dft", "known_error": "In our tests of r²SCAN on 200 measured infrared and Raman lines of 41 crystals, half of the frequencies were within 1.6% and nine in ten within 7%, soft ones worst, but no intensity was compared with a measurement; none of those tests was on a magnet."}, "notes": ["In our tests HSE06's electronic permittivity was 5% below the measured one in MnO, and 7 to 25% below PBEsol+U's in four oxides.", "By symmetry, the optical modes are 17Ag + 17B1g + 13B2g + 13B3g, seen in Raman spectra alone; 11B1u + 17B2u + 17B3u, seen in infrared spectra alone; and 12Au, seen in neither.", "Only a few kinds of bond are examined in naming a mode's motion, so it may also stretch others.", "The lines are at their harmonic, transverse frequencies. Stability away from Γ wasn't calculated. Intensities are areas, averaged over directions and for a mole of the formula as it's written. A relative one has the largest as 100, and is null where symmetry forbids the line. Brackets give the direction of the field that is absorbed. Only the main shares of the kinetic energy are given.", "The remaining notes are on the crystal's structure and ground state.", "In our tests on oxides, the gap in r²SCAN with a U missed measured ones by 0.5 eV on average, and was about as often too wide as too narrow.", "r²SCAN+U can choose the wrong magnetic order, or give one to a crystal that really has none."], "caution": "Some of these results are doubtful; see the notes after them.", "structure": {"cell": {"a": 7.901, "b": 8.243, "c": 6.555}, "sites": [["Na", "4e", 0, 0, 0.2395], ["Na", "4g", 0.2572, 0.2492, 0], ["Li", "4g", 0.2673, 0.9144, 0], ["Li", "8h", 0.0136, 0.3521, 0.2574], ["Fe", "4g", 0.2262, 0.6217, 0], ["O", "4g", 0.0477, 0.7771, 0], ["O", "4g", 0.4409, 0.7247, 0], ["O", "8h", 0.1962, 0.5093, 0.2458]], "relaxed_in": "r²SCAN+U (U = 2.5 eV on Fe)", "starting_structure": "a calculated one from the Materials Project"}, "values": {"infrared_active_lines": 45, "strongest_line_cm-1": 656, "its_intensity_km_per_mol": 769, "total_intensity_km_per_mol": 4330, "highest_polar_longitudinal_frequency_cm-1": 779, "lines": [{"frequency_cm-1": 86, "symmetry": "B1u (∥ c)", "relative_intensity": 11, "raman_active": false, "kinetic_energy": "Na 70%, O 22%"}, {"frequency_cm-1": 90, "symmetry": "Au", "relative_intensity": null, "raman_active": false, "kinetic_energy": "O 43%, Fe 28%, Na 21%"}, {"frequency_cm-1": 92, "symmetry": "B2g", "relative_intensity": null, "raman_active": true, "kinetic_energy": "Na 71%, O 15%"}, {"frequency_cm-1": 105, "symmetry": "Ag", "relative_intensity": null, "raman_active": true, "kinetic_energy": "Na 64%, Fe 23%"}, {"frequency_cm-1": 106, "symmetry": "B3g", "relative_intensity": null, "raman_active": true, "kinetic_energy": "Na 49%, O 43%"}, {"frequency_cm-1": 115, "symmetry": "B2g", "relative_intensity": null, "raman_active": true, "kinetic_energy": "O 48%, Na 30%"}, {"frequency_cm-1": 121, "symmetry": "B3u (∥ a)", "relative_intensity": 0, "raman_active": false, "kinetic_energy": "Na 83%"}, {"frequency_cm-1": 129, "symmetry": "B3g", "relative_intensity": null, "raman_active": true, "kinetic_energy": "Na 57%, O 29%"}, {"frequency_cm-1": 129, "symmetry": "B2u (∥ b)", "relative_intensity": 18, "raman_active": false, "kinetic_energy": "Na 73%, O 22%"}, {"frequency_cm-1": 130, "symmetry": "Ag", "relative_intensity": null, "raman_active": true, "kinetic_energy": "Fe 44%, O 29%, Na 18%"}, {"frequency_cm-1": 134, "symmetry": "Au", "relative_intensity": null, "raman_active": false, "kinetic_energy": "Na 90%"}, {"frequency_cm-1": 134, "symmetry": "B2u (∥ b)", "relative_intensity": 0, "raman_active": false, "kinetic_energy": "Fe 38%, Na 25%, O 22%"}, {"frequency_cm-1": 140, "symmetry": "B1g", "relative_intensity": null, "raman_active": true, "kinetic_energy": "Na 76%, Fe 18%"}, {"frequency_cm-1": 155, "symmetry": "B2g", "relative_intensity": null, "raman_active": true, "kinetic_energy": "Na 72%, Fe 17%"}, {"frequency_cm-1": 156, "symmetry": "Ag", "relative_intensity": null, "raman_active": true, "kinetic_energy": "Na 39%, Fe 36%"}, {"frequency_cm-1": 159, "symmetry": "B1g", "relative_intensity": null, "raman_active": true, "kinetic_energy": "Fe 48%, Na 29%, O 18%"}, {"frequency_cm-1": 162, "symmetry": "B3u (∥ a)", "relative_intensity": 0, "raman_active": false, "kinetic_energy": "Na 55%, O 22%"}, {"frequency_cm-1": 165, "symmetry": "B3g", "relative_intensity": null, "raman_active": true, "kinetic_energy": "Na 77%, O 22%"}, {"frequency_cm-1": 165, "symmetry": "B2u (∥ b)", "relative_intensity": 4, "raman_active": false, "kinetic_energy": "Na 74%, Fe 17%"}, {"frequency_cm-1": 169, "symmetry": "Ag", "relative_intensity": null, "raman_active": true, "kinetic_energy": "Na 72%"}, {"frequency_cm-1": 170, "symmetry": "Au", "relative_intensity": null, "raman_active": false, "kinetic_energy": "Na 82%"}, {"frequency_cm-1": 175, "symmetry": "B1u (∥ c)", "relative_intensity": 5, "raman_active": false, "kinetic_energy": "Na 86%"}, {"frequency_cm-1": 179, "symmetry": "B3u (∥ a)", "relative_intensity": 1, "raman_active": false, "kinetic_energy": "Na 58%, Fe 23%"}, {"frequency_cm-1": 179, "symmetry": "B3g", "relative_intensity": null, "raman_active": true, "kinetic_energy": "Fe 52%, O 36%"}, {"frequency_cm-1": 183, "symmetry": "B1g", "relative_intensity": null, "raman_active": true, "kinetic_energy": "Fe 41%, Na 30%, O 25%"}, {"frequency_cm-1": 194, "symmetry": "B3u (∥ a)", "relative_intensity": 1, "raman_active": false, "kinetic_energy": "Na 55%, O 26%"}, {"frequency_cm-1": 200, "symmetry": "B2u (∥ b)", "relative_intensity": 3, "raman_active": false, "kinetic_energy": "Na 61%, O 21%"}, {"frequency_cm-1": 202, "symmetry": "B2g", "relative_intensity": null, "raman_active": true, "kinetic_energy": "O 48%, Na 26%, Fe 18%"}, {"frequency_cm-1": 203, "symmetry": "B1g", "relative_intensity": null, "raman_active": true, "kinetic_energy": "Na 65%, O 17%"}, {"frequency_cm-1": 204, "symmetry": "B3g", "relative_intensity": null, "raman_active": true, "kinetic_energy": "O 62%, Na 26%"}, {"frequency_cm-1": 208, "symmetry": "B1u (∥ c)", "relative_intensity": 4, "raman_active": false, "kinetic_energy": "O 85%"}, {"frequency_cm-1": 211, "symmetry": "B3u (∥ a)", "relative_intensity": 1, "raman_active": false, "kinetic_energy": "Fe 38%, Na 25%, O 25%"}, {"frequency_cm-1": 222, "symmetry": "Ag", "relative_intensity": null, "raman_active": true, "kinetic_energy": "Na 64%, O 20%"}, {"frequency_cm-1": 224, "symmetry": "Au", "relative_intensity": null, "raman_active": false, "kinetic_energy": "O 78%, Fe 18%"}, {"frequency_cm-1": 225, "symmetry": "B2g", "relative_intensity": null, "raman_active": true, "kinetic_energy": "Na 58%, O 36%"}, {"frequency_cm-1": 227, "symmetry": "B1g", "relative_intensity": null, "raman_active": true, "kinetic_energy": "Na 69%, O 17%"}, {"frequency_cm-1": 237, "symmetry": "B3g", "relative_intensity": null, "raman_active": true, "kinetic_energy": "Na 75%, O 19%"}, {"frequency_cm-1": 242, "symmetry": "B2u (∥ b)", "relative_intensity": 1, "raman_active": false, "kinetic_energy": "Na 48%, O 32%, Fe 16%"}, {"frequency_cm-1": 244, "symmetry": "Ag", "relative_intensity": null, "raman_active": true, "kinetic_energy": "O 86%"}, {"frequency_cm-1": 255, "symmetry": "B3u (∥ a)", "relative_intensity": 13, "raman_active": false, "kinetic_energy": "Na 39%, O 33%, Fe 15%"}, {"frequency_cm-1": 255, "symmetry": "B2u (∥ b)", "relative_intensity": 1, "raman_active": false, "kinetic_energy": "O 51%, Na 37%"}, {"frequency_cm-1": 259, "symmetry": "B1g", "relative_intensity": null, "raman_active": true, "kinetic_energy": "O 78%"}, {"frequency_cm-1": 265, "symmetry": "Ag", "relative_intensity": null, "raman_active": true, "kinetic_energy": "O 73%, Li 16%"}, {"frequency_cm-1": 268, "symmetry": "Au", "relative_intensity": null, "raman_active": false, "kinetic_energy": "O 69%, Fe 21%"}, {"frequency_cm-1": 271, "symmetry": "B2g", "relative_intensity": null, "raman_active": true, "kinetic_energy": "O 69%"}, {"frequency_cm-1": 272, "symmetry": "B2u (∥ b)", "relative_intensity": 13, "raman_active": false, "kinetic_energy": "O 47%, Na 26%, Fe 22%"}, {"frequency_cm-1": 276, "symmetry": "B2g", "relative_intensity": null, "raman_active": true, "kinetic_energy": "O 59%, Na 18%"}, {"frequency_cm-1": 278, "symmetry": "B1g", "relative_intensity": null, "raman_active": true, "kinetic_energy": "O 71%, Li 24%", "motion": "stretches Li–O"}, {"frequency_cm-1": 292, "symmetry": "B1u (∥ c)", "relative_intensity": 2, "raman_active": false, "kinetic_energy": "O 94%"}, {"frequency_cm-1": 293, "symmetry": "B3u (∥ a)", "relative_intensity": 0, "raman_active": false, "kinetic_energy": "O 54%, Na 28%"}, {"frequency_cm-1": 299, "symmetry": "B3g", "relative_intensity": null, "raman_active": true, "kinetic_energy": "O 79%, Li 20%"}, {"frequency_cm-1": 307, "symmetry": "B3u (∥ a)", "relative_intensity": 10, "raman_active": false, "kinetic_energy": "O 70%, Fe 16%"}, {"frequency_cm-1": 311, "symmetry": "B2u (∥ b)", "relative_intensity": 0, "raman_active": false, "kinetic_energy": "O 62%, Li 21%"}, {"frequency_cm-1": 312, "symmetry": "B3u (∥ a)", "relative_intensity": 24, "raman_active": false, "kinetic_energy": "O 80%", "motion": "stretches Li–O"}, {"frequency_cm-1": 319, "symmetry": "B1u (∥ c)", "relative_intensity": 12, "raman_active": false, "kinetic_energy": "O 50%, Fe 33%, Li 17%"}, {"frequency_cm-1": 320, "symmetry": "Ag", "relative_intensity": null, "raman_active": true, "kinetic_energy": "Li 50%, O 43%", "motion": "stretches Li–O"}, {"frequency_cm-1": 320, "symmetry": "B1g", "relative_intensity": null, "raman_active": true, "kinetic_energy": "O 46%, Li 36%"}, {"frequency_cm-1": 334, "symmetry": "B3g", "relative_intensity": null, "raman_active": true, "kinetic_energy": "Li 61%, O 36%", "motion": "stretches Li–O"}, {"frequency_cm-1": 335, "symmetry": "B2g", "relative_intensity": null, "raman_active": true, "kinetic_energy": "Li 49%, O 48%", "motion": "stretches Li–O"}, {"frequency_cm-1": 335, "symmetry": "Ag", "relative_intensity": null, "raman_active": true, "kinetic_energy": "O 66%"}, {"frequency_cm-1": 336, "symmetry": "B1g", "relative_intensity": null, "raman_active": true, "kinetic_energy": "O 73%, Li 17%"}, {"frequency_cm-1": 336, "symmetry": "B2u (∥ b)", "relative_intensity": 14, "raman_active": false, "kinetic_energy": "O 81%", "motion": "stretches Li–O"}, {"frequency_cm-1": 338, "symmetry": "Au", "relative_intensity": null, "raman_active": false, "kinetic_energy": "O 83%, Li 15%", "motion": "stretches Li–O"}, {"frequency_cm-1": 360, "symmetry": "B2u (∥ b)", "relative_intensity": 1, "raman_active": false, "kinetic_energy": "Li 68%, O 23%", "motion": "stretches Li–O"}, {"frequency_cm-1": 366, "symmetry": "Au", "relative_intensity": null, "raman_active": false, "kinetic_energy": "O 77%, Li 22%", "motion": "stretches Li–O"}, {"frequency_cm-1": 368, "symmetry": "B2g", "relative_intensity": null, "raman_active": true, "kinetic_energy": "O 51%, Li 44%"}, {"frequency_cm-1": 375, "symmetry": "B3u (∥ a)", "relative_intensity": 15, "raman_active": false, "kinetic_energy": "Li 54%, O 38%"}, {"frequency_cm-1": 389, "symmetry": "B2u (∥ b)", "relative_intensity": 3, "raman_active": false, "kinetic_energy": "Li 63%, O 27%", "motion": "stretches Li–O"}, {"frequency_cm-1": 391, "symmetry": "B1u (∥ c)", "relative_intensity": 11, "raman_active": false, "kinetic_energy": "O 70%, Li 29%", "motion": "stretches Li–O"}, {"frequency_cm-1": 396, "symmetry": "B3g", "relative_intensity": null, "raman_active": true, "kinetic_energy": "O 47%, Li 33%"}, {"frequency_cm-1": 398, "symmetry": "B3u (∥ a)", "relative_intensity": 1, "raman_active": false, "kinetic_energy": "Li 59%, O 31%", "motion": "stretches Li–O"}, {"frequency_cm-1": 415, "symmetry": "Au", "relative_intensity": null, "raman_active": false, "kinetic_energy": "Li 72%, O 27%"}, {"frequency_cm-1": 417, "symmetry": "Ag", "relative_intensity": null, "raman_active": true, "kinetic_energy": "O 68%, Li 27%", "motion": "stretches Li–O"}, {"frequency_cm-1": 421, "symmetry": "B1g", "relative_intensity": null, "raman_active": true, "kinetic_energy": "Li 87%"}, {"frequency_cm-1": 424, "symmetry": "B1g", "relative_intensity": null, "raman_active": true, "kinetic_energy": "O 78%, Li 17%"}, {"frequency_cm-1": 425, "symmetry": "Ag", "relative_intensity": null, "raman_active": true, "kinetic_energy": "Li 66%, O 16%"}, {"frequency_cm-1": 429, "symmetry": "B1u (∥ c)", "relative_intensity": 9, "raman_active": false, "kinetic_energy": "Li 63%, O 32%", "motion": "stretches Li–O"}, {"frequency_cm-1": 458, "symmetry": "B3g", "relative_intensity": null, "raman_active": true, "kinetic_energy": "Li 82%, O 18%", "motion": "stretches Li–O"}, {"frequency_cm-1": 469, "symmetry": "B2g", "relative_intensity": null, "raman_active": true, "kinetic_energy": "Li 74%, O 25%", "motion": "stretches Li–O"}, {"frequency_cm-1": 472, "symmetry": "B2g", "relative_intensity": null, "raman_active": true, "kinetic_energy": "Li 76%, O 21%", "motion": "stretches Li–O"}, {"frequency_cm-1": 473, "symmetry": "B3u (∥ a)", "relative_intensity": 1, "raman_active": false, "kinetic_energy": "Li 84%", "motion": "stretches Li–O"}, {"frequency_cm-1": 475, "symmetry": "B2u (∥ b)", "relative_intensity": 11, "raman_active": false, "kinetic_energy": "Li 86%", "motion": "stretches Li–O"}, {"frequency_cm-1": 478, "symmetry": "B1u (∥ c)", "relative_intensity": 2, "raman_active": false, "kinetic_energy": "Li 79%, O 17%", "motion": "stretches Li–O"}, {"frequency_cm-1": 480, "symmetry": "Au", "relative_intensity": null, "raman_active": false, "kinetic_energy": "Li 90%", "motion": "stretches Li–O"}, {"frequency_cm-1": 488, "symmetry": "B3g", "relative_intensity": null, "raman_active": true, "kinetic_energy": "Li 64%, O 35%", "motion": "stretches Li–O"}, {"frequency_cm-1": 500, "symmetry": "Ag", "relative_intensity": null, "raman_active": true, "kinetic_energy": "Li 85%", "motion": "stretches Li–O"}, {"frequency_cm-1": 506, "symmetry": "B2u (∥ b)", "relative_intensity": 66, "raman_active": false, "kinetic_energy": "Li 72%, O 27%", "motion": "stretches Li–O"}, {"frequency_cm-1": 506, "symmetry": "B1g", "relative_intensity": null, "raman_active": true, "kinetic_energy": "Li 81%", "motion": "stretches Li–O"}, {"frequency_cm-1": 516, "symmetry": "B1g", "relative_intensity": null, "raman_active": true, "kinetic_energy": "Li 78%, O 21%", "motion": "stretches Li–O"}, {"frequency_cm-1": 517, "symmetry": "Ag", "relative_intensity": null, "raman_active": true, "kinetic_energy": "Li 77%, O 20%", "motion": "stretches Li–O"}, {"frequency_cm-1": 517, "symmetry": "B3u (∥ a)", "relative_intensity": 13, "raman_active": false, "kinetic_energy": "Li 69%, O 27%", "motion": "stretches Li–O"}, {"frequency_cm-1": 521, "symmetry": "B1u (∥ c)", "relative_intensity": 45, "raman_active": false, "kinetic_energy": "Li 88%", "motion": "stretches Li–O"}, {"frequency_cm-1": 522, "symmetry": "Au", "relative_intensity": null, "raman_active": false, "kinetic_energy": "Li 88%", "motion": "stretches Li–O"}, {"frequency_cm-1": 534, "symmetry": "B1g", "relative_intensity": null, "raman_active": true, "kinetic_energy": "Li 81%, O 18%", "motion": "stretches Li–O"}, {"frequency_cm-1": 546, "symmetry": "B3u (∥ a)", "relative_intensity": 85, "raman_active": false, "kinetic_energy": "Li 60%, O 35%", "motion": "stretches Li–O"}, {"frequency_cm-1": 557, "symmetry": "B2u (∥ b)", "relative_intensity": 0, "raman_active": false, "kinetic_energy": "Li 78%", "motion": "stretches Li–O"}, {"frequency_cm-1": 558, "symmetry": "Ag", "relative_intensity": null, "raman_active": true, "kinetic_energy": "Li 53%, O 46%", "motion": "stretches Li–O"}, {"frequency_cm-1": 563, "symmetry": "B1u (∥ c)", "relative_intensity": 0, "raman_active": false, "kinetic_energy": "Li 78%", "motion": "stretches Li–O"}, {"frequency_cm-1": 565, "symmetry": "B3u (∥ a)", "relative_intensity": 12, "raman_active": false, "kinetic_energy": "O 45%, Li 37%, Fe 18%", "motion": "stretches Fe–O and Li–O"}, {"frequency_cm-1": 572, "symmetry": "B2u (∥ b)", "relative_intensity": 9, "raman_active": false, "kinetic_energy": "O 70%, Fe 21%", "motion": "stretches Fe–O"}, {"frequency_cm-1": 574, "symmetry": "Ag", "relative_intensity": null, "raman_active": true, "kinetic_energy": "O 46%, Li 35%, Fe 19%", "motion": "stretches Fe–O"}, {"frequency_cm-1": 574, "symmetry": "B3g", "relative_intensity": null, "raman_active": true, "kinetic_energy": "Li 78%", "motion": "stretches Li–O"}, {"frequency_cm-1": 578, "symmetry": "Au", "relative_intensity": null, "raman_active": false, "kinetic_energy": "Li 72%, O 15%", "motion": "stretches Li–O"}, {"frequency_cm-1": 599, "symmetry": "B3u (∥ a)", "relative_intensity": 3, "raman_active": false, "kinetic_energy": "O 73%", "motion": "stretches Fe–O"}, {"frequency_cm-1": 605, "symmetry": "Ag", "relative_intensity": null, "raman_active": true, "kinetic_energy": "O 46%, Li 37%, Fe 15%", "motion": "stretches Fe–O and Li–O"}, {"frequency_cm-1": 607, "symmetry": "B2g", "relative_intensity": null, "raman_active": true, "kinetic_energy": "Li 79%", "motion": "stretches Li–O"}, {"frequency_cm-1": 613, "symmetry": "B1g", "relative_intensity": null, "raman_active": true, "kinetic_energy": "O 67%, Fe 21%", "motion": "stretches Fe–O"}, {"frequency_cm-1": 639, "symmetry": "B2u (∥ b)", "relative_intensity": 31, "raman_active": false, "kinetic_energy": "O 68%, Li 23%", "motion": "stretches Fe–O and Li–O"}, {"frequency_cm-1": 647, "symmetry": "B2g", "relative_intensity": null, "raman_active": true, "kinetic_energy": "O 67%, Li 22%", "motion": "stretches Li–O and Fe–O"}, {"frequency_cm-1": 650, "symmetry": "B3g", "relative_intensity": null, "raman_active": true, "kinetic_energy": "O 64%, Li 27%", "motion": "stretches Li–O and Fe–O"}, {"frequency_cm-1": 653, "symmetry": "Au", "relative_intensity": null, "raman_active": false, "kinetic_energy": "O 69%, Li 18%", "motion": "stretches Fe–O and Li–O"}, {"frequency_cm-1": 654, "symmetry": "B1g", "relative_intensity": null, "raman_active": true, "kinetic_energy": "O 65%, Li 23%", "motion": "stretches Fe–O"}, {"frequency_cm-1": 656, "symmetry": "B1u (∥ c)", "relative_intensity": 100, "raman_active": false, "kinetic_energy": "O 64%, Li 24%", "motion": "stretches Li–O and Fe–O"}, {"frequency_cm-1": 683, "symmetry": "Ag", "relative_intensity": null, "raman_active": true, "kinetic_energy": "O 95%", "motion": "stretches Fe–O"}, {"frequency_cm-1": 686, "symmetry": "B2u (∥ b)", "relative_intensity": 3, "raman_active": false, "kinetic_energy": "O 85%", "motion": "stretches Fe–O and Li–O"}, {"frequency_cm-1": 726, "symmetry": "B3u (∥ a)", "relative_intensity": 0, "raman_active": false, "kinetic_energy": "O 78%, Li 16%", "motion": "stretches Fe–O and Li–O"}, {"frequency_cm-1": 732, "symmetry": "B1g", "relative_intensity": null, "raman_active": true, "kinetic_energy": "O 78%, Li 20%", "motion": "stretches Fe–O and Li–O"}]}, "ground_state": {"method": "r²SCAN+U", "program": "dft", "energy_above_hull_meV_per_atom": 0, "magnetic_order": "antiferromagnetic"}, "notes_on_the_results": {"notes": ["The second strongest line, at 546 cm⁻¹, is 85% as strong as the strongest, so a small error could make them change places.", "The Born charges, as means over directions and each element's atoms, are 1.07 for Na, 0.95 for Li, 2.23 for Fe and −1.81 for O. A line's dipole needn't follow from the mean Born charges, since their principal values run from 0.64 to 1.19 for Li and from −2.60 to −1.36 for O."]}, "run_times": {"this_property": ["r²SCAN+U finite-difference Γ-point phonons with their ground state (40 atoms, 24 k-points, spin-polarised): 10 min on 16 vCPUs (AMD EPYC).", "r²SCAN+U single point with Berry-phase polarisation, 36 runs (40 atoms, 36 k-points, spin-polarised): 14 to 60 s each on 16 vCPUs, summing to 18 min.", "HSE06 single point (40 atoms, 8 k-points, spin-polarised): 68 s on 16 vCPUs (Intel Xeon).", "HSE06 DFPT permittivity and Born charges with their ground state (40 atoms, 8 k-points, further k-points of its own for the field's response, spin-polarised): 7.2 min on 32 vCPUs (Intel Xeon).", "Together these used 12 vCPU-hours."]}}